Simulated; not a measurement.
{"film": "amorphous In–Sn–Zn oxide (In:Sn:Zn = 3:1:2)", "defect": "a proton", "series": "Protons in whole cells of amorphous oxides, from film to film", "method": "Plane-wave PAW DFT in our DFT code, at the one k-point (¼, ¼, ¼) and at the film's own fixed lattice. r²SCAN found the structures, with the middle of a smooth cutoff at 330 eV in the searches and then at 540 eV. HSE06, DD-PBE0 and HISS are single points at those structures, at 510 eV. DD-PBE0 has 1/ε∞ = 0.251 of exact exchange, by the film's calculated ε∞, and HISS is a double range-separated hybrid. An even number of electrons was relaxed without spin, and then tested for a lower magnetic state in r²SCAN, but not in the hybrids. \"HSE06, relaxed\" has each structure converged again in HSE06. The search alone was at the k-point (½, ½, ½). A site is named by the metals about its O in the perfect film. The proton was relaxed from three starts on every O, and from more on the lower ones, with no anneal of the film. The hydride was relaxed in holes throughout the cell, and again about the lowest. A minimum or a hop wasn't kept if its atoms that move over 0.5 Å are 20 or more, and form a chain across the cell, and so join their own images. A glass can relax for good when it's disturbed. So at low or limiting minima the defect was undone and the film relaxed, and any gain of over 0.05 eV was added back there, and at each minimum that is nearer to that film than to the first. That test can miss a gain, so a low site may still owe some of its depth to one. It can also find a gain that a form hadn't taken, which puts that form too high. At −1, H was also searched throughout the cell as a hydroxyl beside two electrons that metals trap, mostly by drawing two metals together as the O between them made way, or by making room for a lone pair on any Sn, Sb or Ge. That search was at (¼, ¼, ¼), and passed over any form whose undoing left the glass itself lower. Each such form has its own correction for images. It had no hops, so how fast it arises is unknown. The table's energies are r²SCAN single points at 540 eV on the search's structures. An O's lowest minimum may also be one that the search for hops came upon, and the low sites were searched hardest. The cell's lowest were relaxed again at 540 eV. A formation energy has the Fermi level at the same method's conduction edge, with the atoms at rest, counts O from ½O₂ and H from ½H₂, and has Kumagai and Oba's correction for a charge's images, as the mean over the cell's converged structures at that charge. The level is the Fermi level at which the lowest forms that were found at the two charges tie, wherever they lie in the cell. It's counted from that edge, so one in the gap is negative. Lengths, charges and harmonic wavenumbers are r²SCAN's. A metal counts as bonded to O and to H within 2.65 and 2.45 Å for In, 2.6 and 2.35 Å for Sn and 2.5 and 2.25 Å for Zn. A bond to O is broken or made if it passes that by 0.15 Å on both sides.", "film's_making": "The film is modelled by 6 cubic and periodic cells of 145 atoms, with no surface and no hydrogen of their own. They're fully oxidised (In at +3, Sn at +4, Zn at +2), so no cation dopes them, and they have no carriers. A learned potential cooled each from a melt, at 30 K/ps from 1,900 to 700 K, at no pressure. Its cations began mixed at random, and cells so small can't show whether they would separate. r²SCAN relaxed the cells to zero pressure, though a cube keeps a shear stress, mostly of 1 to 2 GPa, and aged them: it put a vacancy (neutral, and +2) or a proton at each O, or a hydride beside each metal atom, relaxed, undid that and relaxed again, and kept forms that were over 0.04 eV lower with no O–O or metal–metal bond. A wider search can still find lower ones. A sputtered or ALD film isn't made so, and its structure may differ.", "known_errors": "The following tests are of the same methods in amorphous In–Ga–Zn oxides, and not in this film. In six cells of different compositions, r²SCAN's search for the proton went on with more starts at every O and about 70% more hops, which lowered the lowest site in one, by 0.06 eV. An anneal by a learned potential, of 32 ps at up to 900 K, then led to a deeper site in two, by 0.12 and 0.18 eV (9 and 15% of the long-range barrier), or in all six, by up to 0.5, if changes that span the cell count. None of those cells was of lowered density. Some of a site's depth in a hybrid may be a gain of the film's that r²SCAN lacks. The remaining tests were of defects at single sites in such films. Forms in five compositions were relaxed again in cells eight times as large, in r²SCAN at the lower cutoff and with no new search. Some bare vacancies then gave their electrons to the band, and fell by 0.4 to 1.5 eV (30% of r²SCAN's gap or more), so the small cell can hold forms that a film wouldn't. They were all three neutral ones whose filled level lay within 0.3 eV of the conduction edge, three of 13 from there to 0.7, and seven of nine at +1 within 0.6, but none of 13 deeper forms. With electrons kept at the defect, 39 levels moved by 0.05 eV (root mean square; 4% of that gap), and 81 formation energies by 0.06, but 20 others, in which more than five atoms move over 0.5 Å, by 0.18 (15%). At the same structures, 16 r²SCAN levels differed in VASP by 0.04 eV, and 40 formation energies by 0.07 (root mean squares; 3 and 5% of the gap). From each method's conduction edge, 29 levels lay on average 0.57 eV higher in r²SCAN than in the RPA with G₀W₀'s edge, and 0.40 higher in HSE06 (19 and 14% of G₀W₀'s gap). DD-PBE0's and HISS's differed from the RPA's by 2 and 5% of it (root mean squares), though their gaps are 17% wider. Those tests were made before the hydroxyl was searched at −1. With about twice the starts its energy stayed within 0.05 eV at 17 of 24 sites, fell at six, by up to 0.3 eV (about 25% of r²SCAN's gap), and rose at one, by 0.4. A site then also starts from the whole cell's other minima, which lowered about one in eight, by a median of 0.3 eV and up to 1.2. Others may be missed by as much. In cells eight times as large, 20 forms with two electrons trapped beside one H were relaxed again too. Five of the nine whose filled level lay over r²SCAN's conduction edge or within 0.3 eV of it gave them to the band, but none of 11 deeper ones. With their electrons kept, their levels moved by 0.05 eV (root mean square; 3% of r²SCAN's gap). With the hydroxyl, 13 r²SCAN levels differed in VASP by 0.02 eV (2% of the gap), and 11 lay on average 0.57 eV over the RPA's, HSE06's 0.36 over, DD-PBE0's 0.04 under and HISS's 0.06 over (19, 12, 1 and 2% of G₀W₀'s gap). The correction for images puts its whole charge at the H, which by a model of two point charges lowers its level by about 0.02 eV.", "lab_check": "Nothing that this method gives for defects in this film has been checked against measurements. Against six measured amorphous oxides with Sn or Mg, HSE06's gaps were on average 31% too narrow, and HISS's and DD-PBE0's 12 and 15% off (root mean squares). What follows is of the same method in oxides of In, Ga and Zn alone. We found no measured thermodynamic level or formation energy of this defect in an amorphous film, so those and their trends with composition are unchecked. r²SCAN and HSE06 make H a shallow donor in crystalline ZnO, In₂O₃ and β-Ga₂O₃, as H or muonium is observed to be, while DD-PBE0 and HISS put its (+1/−1) level 0.3 eV under β-Ga₂O₃'s conduction edge. In dense amorphous InGaZnO₄ each method makes the lowest H⁺ stabler than the lowest H⁻ up to the conduction edge, in all eight cells, and in HSE06 no neutral atom was stable at any of 58 sites, as measured carriers and muons imply. A hydroxyl beside two trapped electrons, which was searched after that check, is stabler than the cell's lowest H⁺ at the edge in one of them in DD-PBE0 and HISS, and in none in r²SCAN or HSE06. With no bar set, H⁻'s filled level there (at the 50 or so sites where it stood out from the valence band) was on average 27% shallower in HSE06 than a measured state that grows with H but may be OH's, and 3 to 6% deeper in HISS and DD-PBE0. Five of hydrogen's harmonic wavenumbers in crystalline ZnO and In₂O₃ were 5.3% from measured ones in r²SCAN (root mean square, with the stretches' anharmonicity taken out), which just misses our bar of 5%. HSE06's gap of amorphous InGaZnO₄ is 21% under measured ones, and DD-PBE0's and HISS's are 8 to 9% over.", "cell": {"name": "cell 2", "atoms": "In30 Sn10 Zn20 O85", "side_Å": 12.29, "film's_density_g/cm³": 6.55, "defects_per_cm³": "5e+20"}, "table_in_r²SCAN": {"columns": "the O and its metals; and at its lowest minimum, H's distances to that O and to the next in Å, the furthest move of an atom of the film in Å, and the energy. Energies are in eV, over the table's lowest.", "rows": ["61 InSn2 0.975 1.84 0.6 0.88", "62 In2Zn2 0.973 2.04 0.9 1.09", "63 In4 0.983 1.93 0.8 1.12", "64 InSnZn 1.060 1.41 0.8 0.48", "65 InSnZn2 1.017 1.65 0.7 1.38", "66 In2Sn2 0.974 2.25 1.0 0.40", "67 InSnZn 0.974 2.21 0.4 0.83", "68 In3 0.993 1.77 0.8 0.25", "69 In4 0.986 1.77 0.5 1.02", "70 InSnZn2 0.994 1.77 0.6 1.00", "71 InSnZn 1.013 1.68 0.8 0.50", "72 In2Zn2 1.015 1.57 0.7 0.91", "73 In3Zn 1.005 1.62 1.1 0.75", "74 In3Zn 0.977 2.05 1.1 0.60", "75 In2Zn 0.998 1.73 0.5 0.52", "76 In3Zn 0.978 1.93 0.4 0.74", "77 InSnZn 0.973 2.17 0.5 0.00", "78 In4 0.980 2.08 1.1 0.47", "79 In2Sn 0.986 1.86 0.6 0.64", "80 In2Zn2 1.020 1.58 0.8 0.77", "81 In2SnZn 1.018 1.57 0.8 0.92", "82 In2Zn 1.012 1.62 0.6 0.28", "83 In2Sn2 0.979 1.91 0.5 0.94", "84 In2Sn 0.987 1.76 0.6 0.80", "85 InSnZn 0.970 2.12 0.6 0.78", "86 In3Zn 1.011 1.65 0.9 0.66", "87 In2Zn2 1.015 1.53 0.4 0.33", "88 InSnZn2 1.010 1.60 0.5 0.07", "89 In4 0.977 1.79 0.8 0.56", "91 In3Sn 0.976 2.14 0.3 1.27", "92 InSnZn 0.969 2.61 0.5 0.36", "93 InSnZn2 0.992 1.79 1.0 0.90", "94 In2Zn2 1.010 1.56 0.5 1.01", "95 In3Zn 0.975 2.47 0.9 1.74", "96 In3Zn 0.996 1.65 0.4 1.07", "97 In3Sn 0.975 2.16 0.5 1.10", "98 InZn2 0.975 2.08 0.2 0.26", "99 In2Sn 0.974 2.24 0.7 0.17", "100 InSnZn2 0.981 2.05 1.0 0.39", "101 In3Sn 0.973 2.21 0.5 1.25", "102 In3Zn 0.981 1.86 0.9 0.42", "103 In3Zn 0.998 1.77 0.9 0.87", "104 InSnZn 0.977 2.06 1.2 0.27", "105 InZn2 0.982 1.88 0.8 0.56", "106 In2SnZn 1.024 1.55 0.7 0.71", "108 Sn2Zn 1.035 1.49 1.2 0.66", "109 InSnZn2 0.970 2.40 0.8 0.55", "110 In2SnZn 1.024 1.58 0.5 1.08", "111 InSn2Zn 0.986 1.93 1.0 0.67", "112 In2SnZn 0.969 2.55 0.6 0.83", "113 InSnZn2 1.004 1.61 1.3 1.02", "114 InSn2Zn 0.992 1.89 0.7 1.35", "115 In3 1.026 1.54 0.6 0.31", "116 In3Zn 0.986 1.86 0.7 0.64", "117 In2Zn2 0.967 2.47 0.5 0.72", "118 InSnZn 1.031 1.53 0.5 0.17", "119 In2SnZn 1.003 1.65 0.5 0.41", "120 In3Zn 0.994 1.83 1.0 1.46", "121 InSn2Zn 0.982 2.02 0.7 1.75", "122 In2Zn2 1.010 1.70 0.9 0.73", "123 InSnZn 0.990 1.98 0.8 0.51", "124 In2SnZn 0.973 2.26 0.8 0.99", "125 InSnZn2 1.038 1.41 0.6 0.80", "126 InSnZn2 0.977 2.04 0.6 0.94", "127 In2Zn2 0.977 2.07 0.6 0.66", "128 In3Zn 1.000 1.83 0.7 0.91", "129 InSnZn2 1.016 1.58 0.7 0.45", "130 In3Zn 1.021 1.53 1.2 0.42", "131 InSnZn2 0.997 1.76 0.5 0.91", "132 In2Sn 0.991 1.66 0.8 0.31", "133 SnZn3 0.989 1.84 0.8 0.45", "134 In3 0.975 2.15 0.3 0.63", "135 In2Zn2 0.995 1.70 0.8 0.35", "136 In2SnZn 0.995 1.75 0.7 0.41", "137 In4 0.973 2.28 0.9 0.81", "138 In4 1.003 1.70 0.8 1.21", "139 InSn2Zn 0.972 2.28 0.4 1.50", "140 InSnZn2 0.976 1.99 0.7 0.71", "141 In3Zn 0.989 1.78 0.5 0.99", "142 In3 0.971 2.34 0.3 0.60", "143 In3Sn 1.011 1.58 0.6 1.22", "144 In2SnZn 0.997 1.65 0.5 0.83"], "mean_eV": 0.74, "standard_deviation_eV": 0.37, "mean_by_metals_eV": {"InSnZn": "0.43 at 9 sites", "In3": "0.45 at 4 sites", "In2Sn": "0.48 at 4 sites", "In2Zn2": "0.73 at 9 sites", "InSnZn2": "0.76 at 12 sites", "In2SnZn": "0.77 at 8 sites", "In4": "0.86 at 6 sites", "In3Zn": "0.87 at 13 sites", "In3Sn": "1.21 at 4 sites", "InSn2Zn": "1.32 at 4 sites"}}, "O_on_which_no_minimum_was_kept": {"In2SnZn": 1, "InSn2": 1, "In2Zn": 1}, "cell's_gap_eV": {"r²SCAN": 1.05, "HSE06": 2.12, "DD-PBE0": 2.82, "HISS": 3.04, "HSE06, relaxed": 2.2}, "lowest_at_charge_+1": [{"site": "O 77 (InSnZn)", "its_metals_in_the_perfect_film_(and_how_many_O_each_has)": "Zn at 1.97 Å (6 O), Sn at 2.04 Å (6 O), In at 2.14 Å (6 O)", "hydrogen_is": "a hydroxyl", "hydrogen": [{"nearest_O_Å": 0.972, "next_O_Å": 2.17, "between_those_O_Å": 2.74, "nearest_O's_metals": "Zn at 2.12 Å (6 O), Sn at 2.17 Å (6 O), In at 2.38 Å (6 O)", "Bader_charge_e": 0.58}], "H's_wavenumbers_cm⁻¹": [3646, 879, 812], "film's_change": {"furthest_move": "O by 0.51 Å", "move_over_0.5_Å": "1 O", "bonds_broken": "1 Zn–O", "bonds_made": "1 In–O"}, "atoms_within_3.5_Å_xyz": "H 0.00 0.00 0.00; O 0.32 -0.92 0.03; O -1.57 0.49 1.42; O -1.71 0.07 -1.68; Sn -1.31 -1.78 -1.13; Zn 1.82 -0.89 -1.46; In -0.67 -1.19 2.17; O 1.04 0.98 -2.31; Zn 0.53 2.58 -1.39; Zn 2.70 -0.34 1.48; O -2.12 -2.16 0.70; O 0.05 -1.59 -2.72; O -1.27 2.83 -0.66; O 3.19 -0.04 -0.32; O 1.42 -1.16 2.65; Sn -1.87 2.47 1.40", "formation_energy_eV": {"r²SCAN": -1.49, "HSE06": -1.34, "DD-PBE0": -1.04, "HISS": -1.03, "HSE06, relaxed": -1.3}}, {"site": "O 77 (InSnZn)", "its_metals_in_the_perfect_film_(and_how_many_O_each_has)": "Zn at 1.97 Å (6 O), Sn at 2.04 Å (6 O), In at 2.14 Å (6 O)", "hydrogen_is": "a hydroxyl", "hydrogen": [{"nearest_O_Å": 0.973, "next_O_Å": 2.15, "between_those_O_Å": 2.73, "nearest_O's_metals": "Zn at 2.10 Å (6 O), Sn at 2.17 Å (6 O), In at 2.39 Å (6 O)", "Bader_charge_e": 0.59}], "H's_wavenumbers_cm⁻¹": [3637, 891, 811], "film's_change": {"furthest_move": "O by 0.27 Å"}, "atoms_within_3.5_Å_xyz": "H 0.00 0.00 0.00; O 0.32 -0.92 0.02; O -1.54 0.50 1.42; O -1.71 0.08 -1.68; Sn -1.30 -1.77 -1.14; Zn 1.81 -0.91 -1.46; In -0.66 -1.18 2.18; O 1.05 0.98 -2.33; Zn 0.55 2.58 -1.40; Zn 2.67 -0.34 1.42; O -2.11 -2.15 0.70; O -1.25 2.83 -0.66; O 0.06 -1.59 -2.74; O 3.19 0.00 -0.38; O 1.43 -1.16 2.63; Sn -1.85 2.48 1.40; Zn -3.33 -0.27 0.95", "formation_energy_eV": {"r²SCAN": -1.48, "HSE06": -1.34, "DD-PBE0": -1.04, "HISS": -1.02, "HSE06, relaxed": -1.3}}, {"site": "O 77 (InSnZn)", "its_metals_in_the_perfect_film_(and_how_many_O_each_has)": "Zn at 1.97 Å (6 O), Sn at 2.04 Å (6 O), In at 2.14 Å (6 O)", "hydrogen_is": "a hydroxyl", "hydrogen": [{"nearest_O_Å": 0.974, "next_O_Å": 2.09, "between_those_O_Å": 2.69, "nearest_O's_metals": "Zn at 2.08 Å (6 O), Sn at 2.17 Å (6 O), In at 2.40 Å (6 O)", "Bader_charge_e": 0.59}], "H's_wavenumbers_cm⁻¹": [3613, 906, 820], "film's_change": {"furthest_move": "O by 0.43 Å", "bonds_made": "1 Zn–O"}, "atoms_within_3.5_Å_xyz": "H 0.00 0.00 0.00; O 0.33 -0.92 0.00; O -1.52 0.49 1.35; O -1.69 0.09 -1.71; Sn -1.30 -1.76 -1.16; Zn 1.81 -0.91 -1.47; In -0.66 -1.17 2.16; O 1.06 1.02 -2.37; Zn 0.57 2.58 -1.37; Zn 2.67 -0.33 1.40; O -2.11 -2.15 0.67; O -1.24 2.84 -0.68; O 0.08 -1.58 -2.76; O 1.44 -1.14 2.62; O 3.18 0.03 -0.40; Sn -1.85 2.47 1.37; Zn -3.32 -0.27 0.92", "formation_energy_eV": {"r²SCAN": -1.48, "HSE06": -1.35, "DD-PBE0": -1.05, "HISS": -1.04, "HSE06, relaxed": -1.31}}], "lowest_H⁻_at_charge_−1,_from_156_starts": [{"hydrogen_is": "H on metal", "hydrogen": [{"nearest_O_Å": 2.276, "its_metals": "Sn at 1.73 Å (4 O)", "Bader_charge_e": -0.35}], "H's_wavenumbers_cm⁻¹": [1804, 783, 612], "film's_change": {"furthest_move": "O by 0.43 Å", "bonds_broken": "1 Sn–O", "bonds_made": "1 Zn–O"}, "atoms_within_3.5_Å_xyz": "H 0.00 0.00 0.00; Sn 1.37 0.14 1.05; O -1.72 1.35 -0.63; In -0.50 0.97 -2.31; O 0.27 -2.42 0.98; O 1.14 2.18 1.03; O 2.53 -0.90 -0.32; O 0.27 -0.10 2.85; Zn -0.96 2.63 0.66; O -2.04 -1.32 1.71; O 1.55 1.78 -1.90; O -1.30 -2.21 -1.70; Zn -2.03 0.55 2.37; Sn -1.58 -2.77 0.24; O 0.78 -0.52 -3.11; Zn 1.64 -2.80 -0.23", "formation_energy_eV": {"r²SCAN": 1.12, "HSE06": 0.98, "DD-PBE0": 0.66, "HISS": 0.55, "HSE06, relaxed": 0.93}}, {"hydrogen_is": "H on metal", "hydrogen": [{"nearest_O_Å": 2.121, "its_metals": "In at 1.77 Å (4 O), In at 1.94 Å (5 O)", "Bader_charge_e": -0.36}], "H's_wavenumbers_cm⁻¹": [1646, 1089, 437], "film's_change": {"furthest_move": "O by 1.67 Å", "move_over_0.5_Å": "4 O, 1 Zn and 1 In", "bonds_broken": "5 In–O and 2 Zn–O", "bonds_made": "3 In–O and 2 Zn–O"}, "atoms_within_3.5_Å_xyz": "H 0.00 0.00 0.00; In -1.37 1.04 0.42; In -0.31 -1.15 -1.53; O 2.00 0.40 0.58; O -2.21 -0.01 -1.47; O 1.58 -2.03 -1.03; O 1.12 0.21 -2.53; O -0.12 2.03 1.95; O -1.73 -2.32 -0.21; In 2.42 1.55 -1.12; O -2.38 0.17 2.03; O -0.67 -1.70 2.89; In 2.03 1.66 2.22; In 3.20 -1.30 0.34", "formation_energy_eV": {"r²SCAN": 1.29, "HSE06": 1.1, "DD-PBE0": 0.78, "HISS": 0.62, "HSE06, relaxed": 1.05}}], "level_(+1/−1)_with_H⁻_alone_at_−1,_from_the_conduction_edge_eV": {"r²SCAN": 1.3, "HSE06": 1.16, "DD-PBE0": 0.85, "HISS": 0.79, "HSE06, relaxed": 1.12}, "methods_agree_on_its_sign": true, "lowest_hydroxyls_beside_two_trapped_electrons_at_charge_−1,_from_372_starts": [{"hydrogen_is": "a hydroxyl", "hydrogen": [{"nearest_O_Å": 1.002, "next_O_Å": 1.64, "between_those_O_Å": 2.62, "nearest_O's_metals": "Zn at 2.03 Å (4 O), In at 2.29 Å (6 O), In at 2.35 Å (5 O)", "Bader_charge_e": 0.61}], "trapped_electrons": {"of_the_highest_filled_level": "Sn with 4 O has 29% (and gains 1.06 e)"}, "H's_wavenumbers_cm⁻¹": [2976, 1146, 1074], "film's_change": {"furthest_move": "O by 2.24 Å", "move_over_0.5_Å": "13 O, 3 Zn, 1 In and 2 Sn", "bonds_broken": "8 In–O, 4 Sn–O and 5 Zn–O", "bonds_made": "3 In–O, 2 Sn–O and 5 Zn–O"}, "atoms_within_3.5_Å_xyz": "H 0.00 0.00 0.00; O -0.85 0.25 -0.47; O 1.12 -0.58 1.05; Zn -1.16 -1.06 -1.99; In -0.38 -1.97 1.62; O 1.91 0.77 -1.65; Zn 1.13 1.11 2.15; In -0.07 1.79 -1.98; In -2.35 0.67 1.28; O -0.77 1.54 2.31; O 0.51 -2.01 -2.38; Sn 2.47 -1.29 -1.58; O -2.52 -1.54 1.44; O 0.68 3.30 -0.61", "formation_energy_eV": {"r²SCAN": 0.33, "HSE06": 0.14, "DD-PBE0": -0.17, "HISS": -0.19, "HSE06, relaxed": 0.08}, "notes": ["The film doesn't go back once this form is undone, but in r²SCAN stays 1.63 eV over where it began, which could hide a gain of its own."]}, {"hydrogen_is": "a hydroxyl", "hydrogen": [{"nearest_O_Å": 0.976, "next_O_Å": 1.98, "between_those_O_Å": 2.95, "nearest_O's_metals": "In at 2.15 Å (6 O), In at 2.34 Å (6 O), Sn at 2.48 Å (4 O)", "Bader_charge_e": 0.59}], "trapped_electrons": {"of_the_highest_filled_level": "Sn with 4 O has 20% (and gains 0.81 e), In with 5 O has 10% (and gains 0.28 e)", "closest_of_those_metals": "Sn–In at 2.90 Å, against 3.66 in the perfect film"}, "H's_wavenumbers_cm⁻¹": [3520, 913, 885], "film's_change": {"furthest_move": "O by 1.87 Å", "move_over_0.5_Å": "4 O and 1 Sn", "bonds_broken": "2 In–O, 1 Sn–O and 2 Zn–O", "bonds_made": "2 In–O and 2 Zn–O"}, "atoms_within_3.5_Å_xyz": "H 0.00 0.00 0.00; O -0.08 -0.30 0.93; O 0.15 0.38 -1.94; O 2.02 0.89 -0.23; In 0.26 -2.41 1.12; In 1.80 0.70 1.90; Sn 1.82 -0.67 -1.91; O -2.58 -0.81 -0.37; O 1.18 -2.28 -0.97; Sn -2.46 0.24 1.34; In -1.80 -0.29 -2.29; O -0.75 2.77 -0.62; In 1.10 2.28 -1.57; O 0.55 2.45 2.19; O 2.01 -1.53 2.30", "formation_energy_eV": {"r²SCAN": 0.47, "HSE06": 0.19, "DD-PBE0": -0.13, "HISS": -0.2, "HSE06, relaxed": 0.12}}], "that_level_with_the_lower_of_H⁻_and_a_hydroxyl_beside_two_trapped_electrons_eV": {"r²SCAN": 0.91, "HSE06": 0.75, "DD-PBE0": 0.44, "HISS": 0.42, "HSE06, relaxed": 0.69}, "methods_agree_on_that_one's_sign": true, "notes": ["The defect was undone at 43 minima of charge +1, and the film gained under 0.05 eV at each."], "run_times": ["rough r²SCAN relaxations of a search, in our DFT code, 169 runs (145 to 146 atoms): 99 to 3,231 s each on 4 vCPUs (AMD EPYC, Intel Xeon).", "r²SCAN single points at the search's sites, with the search for lower states, in our DFT code, 4 runs (146 atoms): 39 to 102 s each on one H100.", "r²SCAN relaxation and single point, in our DFT code, 13 runs (145 to 146 atoms): 144 to 661 s each on 8 vCPUs (AMD EPYC, Intel Xeon).", "single points in HSE06, DD-PBE0, HISS, with the search for lower states, in our DFT code, 22 runs (145 to 146 atoms): 37 to 55 s each on one H100.", "HSE06 relaxation and single point, in our DFT code, 11 runs (145 to 146 atoms): 22 to 39 s each on one H100.", "single points in r²SCAN, HSE06, DD-PBE0, HISS, with the search for lower states, in our DFT code (145 atoms): 120 s on one H100.", "single points in HSE06, with the search for lower states, in our DFT code (145 atoms): 35 s on one H100.", "the whole cell's rough r²SCAN force constants, by finite differences, in our DFT code, 17 runs (146 atoms): 110 to 159 s each on one H100.", "r²SCAN saddle search and single point, in our DFT code, 11 runs (146 atoms): 179 to 541 s each on 8 vCPUs (AMD EPYC, Intel Xeon).", "HSE06 saddle search and single point, in our DFT code, 11 runs (146 atoms): 25 to 30 s each on one H100.", "the molecule H₂ in each method, in our DFT code (2 atoms): 128 s on 8 vCPUs (AMD EPYC).", "r²SCAN force constants by finite differences, in our DFT code, 10 runs (146 atoms): 188 to 554 s each on 8 vCPUs (AMD EPYC, Intel Xeon)."]}